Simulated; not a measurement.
{"reaction": "[Ba(C₃H₂O₄)(H₂O)₆] ⇌ [Ba(C₃H₂O₄)(OH)(H₂O)₅]⁻ + H⁺", "what": "Loss of a proton from Ba(II) with 1 × malonate, at a net charge of 0", "ligand": {"name": "malonate", "as_a_neutral_molecule": "C₃H₄O₄", "SMILES_without_its_movable_protons,_and_with_its_donors_numbered": "[O-:1]C(=[O:2])CC([O-:3])=[O:4]"}, "about": "An equilibrium in water at 25 °C and infinite dilution, of the sort that decides what wet etches, cleans and polishes dissolve and keep in solution. A complex here has one central atom, and is given in its lowest form found, with whatever number of bound waters that has. Ions and ligands are crossed to fill series, so many of these species would really precipitate, polymerise or react further, or form too slowly to be seen, and none of that is considered.", "series": ["Loss of a proton from M(II) with 1 × malonate, at a net charge of 0", "Loss of a proton from Ba(II) with 1 × L, at a net charge of 0", "Loss of a proton from Ba(II) with n × malonate, at a net charge of +2 − 2n", "Loss of a proton from Ba(II) with 1 × malonate, at a net charge of q"], "method": {"solvent": "There are two models of the water, both inside a continuum. The fuller one gives each solute 12 explicit outer waters, beyond any that are bound to its centre. The other has no outer waters. The continuum has no hydrogen bonds, and hydrates small or highly charged ions too weakly, so without outer waters a reaction that neutralises charge is often too favourable by many powers of ten.", "structures": "The learned potential OrbMol-v2, with a cheap continuum and corrections from DFT, searched the number of bound waters, the donors, the protons' places, the shape and the conformation. The lowest forms were then relaxed in B3LYP-D4 by PySCF, in C-PCM water with SMD's radii, with def2-SVP on H to F, def2-TZVP on heavier atoms (less the main groups' f functions), and diffuse functions on N, chalcogens and halogens. They were ranked by their free energy in ωB97M-V, the main method, less 8 kJ/mol for each bound water, which is our estimate of its gain from outer waters. The lowest was given outer waters, as were any close second and any likely form with one or two more bound waters, which may last only among outer ones. The lowest of those was then taken, by that method and the potential's vibrations, or by DFT's own where those were in doubt. It's used in every method. The model with no outer waters uses the form from which that cluster was begun, which needn't be its own lowest. Except under its clusters, a species is described below as it is with no outer waters.", "outer_waters": "The learned potential searched about 250 arrangements of the outer waters on that form, and B3LYP-D4 relaxed the whole of the likeliest cluster in which the solute keeps its protons and ligands. Its vibrations are from one-sided differences of DFT's forces, less the potential's estimate of their anharmonic error. A solute X has the chemical potential of X(H₂O)₁₂, less that of (H₂O)₁₂ at a twelfth of the liquid's concentration. One minimum so stands for the liquid's many arrangements. Bound waters may come off as it relaxes, which leaves more than 12 outer ones, and those further ones are subtracted at water's own chemical potential. The solute's conformation isn't searched again among the waters, so it may keep an inner hydrogen bond that they would really open. A free ligand, or an ion with only water's ligands, usually has the mean of two or three independent searches. Any CCSD(T) value with outer waters is ωB97M-V's, plus what CCSD(T) changes in the reaction without them, in which each proton is for this counted as H₃O⁺ less H₂O. There is none if a species has another form among the waters.", "free_energies": "All methods share the terms for nuclear motion: a rigid rotor with B3LYP-D4's unscaled harmonic vibrations, from differences of its forces, with Grimme's free-rotor entropy for modes under about 100 cm⁻¹. Small imaginary wavenumbers, which waters' nearly free turns often give, count as real. The terms include the spin's multiplicity and the symmetry number, which for a complex and its clusters is that of its donors on the nearest ideal polyhedron, halved if it's chiral and its ligand isn't. A linear complex has the whole molecule's, if that is larger. Other forms, conformers and orbital degeneracy aren't counted. Solutes are at 1 mol/L, and water is the pure liquid.", "energies": "Final energies are single points by PySCF, in the def2-TZVPD basis with density fitting, in SMD's continuum of water at 25 °C, with SMD18's radii for Br and I and at least 2 Å for each metal. Elements past Kr have def2's scalar-relativistic core potentials, and there is no other relativity, no spin–orbit coupling and no counterpoise correction. The second continuum is C-PCM, with 1.2 times the van der Waals radii (1.32 Å for H, and at least 2.4 Å for metals) and no surface tensions. The values in a vacuum are on the same structures. There most ions with two or more negative charges don't bind their last electrons, which only the basis holds in. Ba's radius in SMD is set to 2.68 Å, from Mantina and colleagues (doi:10.1021/jp8111556), in place of PySCF's default of 2.49 Å.", "water": "With outer waters, a water molecule's chemical potential is the step from (H₂O)₁₂ to (H₂O)₁₃, by the means of about 16 searches of each. Without them, it's that of one molecule in the continuum, at 55.34 mol/L.", "protons": "With outer waters, the proton's chemical potential is calculated, as the step from (H₂O)₁₂ to H⁺(H₂O)₁₂. Without them it isn't calculated: its hydration free energy is −1112.5 kJ/mol, which Tissandier and colleagues derived from measurements (as given by Kelly, Cramer and Truhlar, J. Phys. Chem. B 111, 408).", "properties": "Charges, spins and Wiberg's bond orders are of ωB97M-V's orbitals in SMD, in intrinsic atomic orbitals that are built on the free atoms' Hartree–Fock orbitals. The frontier levels are that calculation's too, where the lowest empty one is often a diffuse state, and the dipole is about the centre of mass.", "tests": "Of 464 species that were searched again with twice the starts, 13 came out over 14 kJ/mol lower with outer waters, which is 2.5 powers of ten in a constant, and 13 as much higher. The largest fall was 25 kJ/mol. Of 925 searches of outer waters on ions that had several, 1 ended over 25 kJ/mol above their middle one, or the lower of two. Such a stray is left out, but wouldn't be noticed in a complex with a ligand, which nearly always has only one. In 189 reactions with no outer waters, ωB97M-V/def2-QZVPPD was 2.9 kJ/mol from the main method on average (4.2% of their free energies' mean size). In 189 reactions with no outer waters, ωB97M-V by Psi4 was 0.9 kJ/mol from the main method on average (1.3% of their free energies' mean size).", "runs": "The runs below include those on rival forms, whose warnings needn't apply to the forms that are used."}, "results": [{"model": "with 12 outer waters", "equation": "[Ba(C₃H₂O₄)(H₂O)₆] ⇌ [Ba(C₃H₂O₄)(OH)(H₂O)₅]⁻ + H⁺", "known_error": "Against 183 pKa values of complexes and oxoacids that were measured, or follow from measured constants, ωB97M-V's values with 12 outer waters were 1.6 powers of ten off on average (26% of their mean size), with a mean error of −0.3. The other methods' average misses were: PBE0-D3(BJ) 2.2, r²SCAN-D4 2.6, CCSD(T) 2.1 (on 81). Between like-charged cases that differ only in the ion or the ligand, the 1548 changes were off by 55% of their measured mean size, and 90% of the 1221 of a power of ten or more had the right sign. Within one oxidation state, the 563 changes were off by 80% of their measured mean size, and 85% of the 362 of a power of ten or more had the right sign. The check of ωB97M-V, whose marks were 2 powers of ten, 50% and 85%, was missed. For the 50 with this case's charges, the mean error was −1.0, with a standard deviation of 2.2. For the 4 with this ion, the mean error was −0.5. Too few have this ligand to give an error for those.", "scatter": "Independent searches of one solute's outer waters scatter by about 6 kJ/mol, which here is a standard deviation of about 1.4 in the value.", "pKa": {"ωB97M-V": 13.3, "PBE0-D3(BJ)": 11.0, "r²SCAN-D4": 10.0}, "agreement": "The 3 methods agree in sign, and span 3.3, or 25% of ωB97M-V's value. They share the structures and the model of the water, whose errors aren't in that spread."}, {"model": "with no outer waters", "equation": "[Ba(C₃H₂O₄)(H₂O)₈] ⇌ [Ba(C₃H₂O₄)(OH)(H₂O)₅]⁻ + 2 H₂O + H⁺", "known_error": "Against 184 pKa values of complexes and oxoacids that were measured, or follow from measured constants, ωB97M-V's values with no outer waters were 3.7 powers of ten off on average (61% of their mean size), with a mean error of −1.6. The other methods' average misses were: PBE0-D3(BJ) 3.7, r²SCAN-D4 3.6, LC-ωPBE-D3(BJ) 3.8, CCSD(T) 4.3 (on 98). Between like-charged cases that differ only in the ion or the ligand, the 1583 changes were off by 91% of their measured mean size, and 87% of the 1256 of a power of ten or more had the right sign. Within one oxidation state, the 564 changes were off by 118% of their measured mean size, and 85% of the 363 of a power of ten or more had the right sign. The check of ωB97M-V, whose marks were 2 powers of ten, 50% and 85%, was missed. For the 51 with this case's charges, the mean error was −1.4, with a standard deviation of 3.9. For the 4 with this ion, the mean error was −2.1. Too few have this ligand to give an error for those.", "pKa": {"ωB97M-V": 15.5, "PBE0-D3(BJ)": 17.8, "r²SCAN-D4": 17.3, "LC-ωPBE-D3(BJ)": 17.7}, "agreement": "The 4 methods agree in sign, and span 2.3, or 15% of ωB97M-V's value. They share the structures and the model of the water, whose errors aren't in that spread.", "in_another_continuum": {"ωB97M-V in C-PCM": 19.2}}], "free_energy's_parts_kJ_per_mol": {"ωB97M-V energy in a vacuum": 1370.9, "ωB97M-V SMD solvation": -71.2, "the protons' cited hydration": -1112.5, "B3LYP-D4 nuclear motion, with spin and symmetry": -98.8, "total with no outer waters": 88.4, "ωB97M-V change to the model with outer waters": -12.4, "total with 12 outer waters": 76.0}, "second_search": {"about": "The species were searched again, with twice the starts and other random numbers, and their outer waters once more. The record's other values are the first search's.", "equation": "[Ba(C₃H₂O₄)(H₂O)₈] ⇌ [Ba(C₃H₂O₄)(OH)(H₂O)₇]⁻ + H⁺", "ωB97M-V's pKa": {"with 12 outer waters": 12.2, "with no outer waters": 15.0}, "ωB97M-V_free_energy_above_the_first_search's_form_with_no_outer_waters_kJ_per_mol": {"[Ba(C₃H₂O₄)(H₂O)₈]": -6.2, "[Ba(C₃H₂O₄)(OH)(H₂O)₅]⁻": -9.2}}, "species": [{"species": "[Ba(C₃H₂O₄)(H₂O)₈]", "spin": "singlet", "coordination_number": 9, "shape": "tricapped trigonal prismatic", "bonds_to_the_centre": [{"donor": "carboxyl O of C₃H₂O₄", "B3LYP-D4_lengths_Å": [2.729], "ωB97M-V_bond_orders": [0.06]}, {"donor": "H₂O", "B3LYP-D4_lengths_Å": [2.793, 2.825, 2.841, 2.867, 2.884, 2.907, 2.927, 2.928], "ωB97M-V_bond_orders": [0.04, 0.04, 0.04, 0.04, 0.04, 0.03, 0.03, "under 0.03"]}], "ωB97M-V_charges_e": {"Ba": 1.82, "C₃H₂O₄": -1.77, "H₂O, on average": -0.01}, "most_positive_proton": {"on": "O", "ωB97M-V_charge_e": 0.423, "B3LYP-D4_bond_length_Å": 0.97}, "ωB97M-V_levels_eV": {"highest filled": -9.513, "lowest empty": 0.308}, "ωB97M-V_dipole_D": 38.4, "ωB97M-V_SMD_solvation_energy_kJ_per_mol": -409.4, "B3LYP-D4_zero_point_energy_kJ_per_mol": 631.8, "symmetry_number": 1, "searched": {"relaxations by the learned potential": 220, "constitutions ranked by DFT": 32, "forms that DFT began to relax": 9}, "other_forms": [{"form": "[Ba(C₃H₂O₄)(H₂O)₇]", "spin": "singlet", "shape": "dodecahedral", "donors": {"carboxyl O of C₃H₂O₄": 1, "H₂O": 7}, "free_energy_above_it_with_no_outer_waters_kJ_per_mol": {"ωB97M-V": -16.9, "PBE0-D3(BJ)": -17.3, "r²SCAN-D4": -15.3, "LC-ωPBE-D3(BJ)": -20.4}}, {"form": "[Ba(C₃H₂O₄)(H₂O)₆]", "spin": "singlet", "shape": "dodecahedral", "donors": {"carboxyl O of C₃H₂O₄": 2, "H₂O": 6}, "free_energy_above_it_with_no_outer_waters_kJ_per_mol": {"ωB97M-V": -21.1, "PBE0-D3(BJ)": -15.5, "r²SCAN-D4": -14.5, "LC-ωPBE-D3(BJ)": -23.2}}], "B3LYP-D4_harmonic_wavenumbers_cm⁻¹": "25i 10 17 21 28 32 35 40 49 52 55 59 64 65 71 76 81 91 101 112 115 129 133 138 139 150 168 170 183 186 190 199 201 206 216 229 231 241 247 258 260 279 293 304 307 315 362 415 458 462 476 514 528 591 606 664 698 748 816 880 928 964 982 1175 1268 1363 1412 1468 1552 1555 1564 1570 1573 1575 1577 1581 1616 1622 3050 3066 3124 3260 3579 3717 3725 3766 3766 3770 3822 3823 3824 3833 3835 3843 3845 3850", "B3LYP-D4_atoms_Å": "Ba 0.000 0.000 0.000; O -0.147 -1.004 -3.920; C -1.151 -0.369 -3.481; O -1.123 0.377 -2.458; C -2.476 -0.535 -4.207; C -3.350 -1.680 -3.656; O -2.888 -2.426 -2.742; O -4.489 -1.811 -4.172; H -3.064 0.392 -4.139; H -2.302 -0.747 -5.273; O 2.189 -1.371 1.142; O 2.397 1.407 -0.855; O 1.786 -0.958 -2.112; O -2.718 0.138 0.901; O -0.763 2.730 -0.196; O -1.061 -2.462 -0.784; O -0.825 -1.351 2.463; O 0.440 1.252 2.560; H 2.269 -1.570 2.088; H 3.102 -1.278 0.828; H 2.351 2.232 -1.361; H 2.493 0.697 -1.524; H 2.213 -1.826 -2.087; H 1.111 -1.000 -2.856; H -3.160 0.956 1.173; H -2.604 -0.375 1.720; H -1.027 3.069 -1.065; H -0.219 3.435 0.188; H -1.487 -3.025 -0.122; H -1.707 -2.416 -1.540; H -0.549 -2.233 2.757; H -0.385 -0.727 3.066; H -0.106 2.005 2.835; H 1.340 1.489 2.836", "forms_compared_with_outer_waters": {"about": "Each is from its own search, and as DFT left it. Their free energies are by ωB97M-V and B3LYP-D4's vibrations, since the learned potential's were in doubt here.", "forms": [{"form": "[Ba(C₃H₂O₄)(H₂O)₆]", "spin": "singlet", "shape": "dodecahedral", "donors": {"carboxyl O of C₃H₂O₄": 2, "H₂O": 6}, "free_energy_kJ_per_mol": 0}, {"form": "[Ba(C₃H₂O₄)(H₂O)₇]", "spin": "singlet", "shape": "capped square antiprismatic", "donors": {"carboxyl O of C₃H₂O₄": 2, "H₂O": 7}, "free_energy_kJ_per_mol": 1}, {"form": "[Ba(C₃H₂O₄)(H₂O)₆]", "spin": "singlet", "shape": "square antiprismatic", "donors": {"carboxyl O of C₃H₂O₄": 2, "H₂O": 6}, "free_energy_kJ_per_mol": 10}]}, "its_clusters_with_outer_waters": [{"its_form_in_this_cluster": {"form": "[Ba(C₃H₂O₄)(H₂O)₆]", "spin": "singlet", "shape": "dodecahedral", "donors": {"carboxyl O of C₃H₂O₄": 2, "H₂O": 6}}, "hydrogen_bonds_given_to_the_outer_waters": 9, "hydrogen_bonds_taken_from_them": 9, "ωB97M-V_charge_on_them_e": -0.03, "B3LYP-D4_bonds_to_the_centre_Å": {"carboxyl O of C₃H₂O₄": [2.738, 2.817], "H₂O": [2.832, 2.837, 2.845, 2.846, 2.867, 2.967]}, "ωB97M-V_chemical_potential_less_that_with_no_outer_waters_kJ_per_mol": -0.7}], "the_first_cluster's_B3LYP-D4_atoms_Å": "Ba 0.000 0.000 0.000; O -0.148 -0.927 -4.012; C -1.093 -0.533 -3.280; O -1.048 0.518 -2.563; C -2.344 -1.391 -3.163; C -2.312 -2.252 -1.897; O -1.343 -2.120 -1.094; O -3.262 -3.063 -1.719; H -3.243 -0.757 -3.110; H -2.452 -2.060 -4.029; O 2.530 -1.582 2.912; O 2.767 0.057 0.752; O 1.840 -0.716 -2.049; O -2.569 0.410 1.120; O -0.313 2.794 -0.381; O 0.351 -4.262 -0.734; O -0.084 -1.873 2.141; O 0.537 1.281 2.622; H 2.498 -1.112 3.778; H 2.681 -0.883 2.232; H 3.102 0.988 0.693; H 3.314 -0.449 0.132; H 2.255 -1.573 -1.775; H 1.311 -0.883 -2.860; H -2.833 1.345 0.949; H -2.477 0.323 2.089; H -0.003 2.985 -1.301; H 0.250 3.314 0.234; H 0.100 -4.513 0.180; H -0.266 -3.520 -0.926; H -0.367 -2.813 2.033; H 0.838 -1.898 2.495; H -0.208 0.965 3.182; H 1.325 0.879 3.021; O 3.019 1.785 -2.281; H 3.183 2.113 -1.372; H 2.714 0.855 -2.171; O 3.444 2.658 0.393; H 4.291 3.005 0.709; H 2.741 3.155 0.880; O -1.544 -0.172 3.694; H -1.075 -0.942 3.285; H -1.802 -0.445 4.586; O -2.966 3.011 0.267; H -2.014 3.053 0.002; H -3.077 3.710 0.928; O -3.364 -4.325 0.675; H -3.304 -3.876 -0.212; H -3.761 -5.190 0.494; O -0.891 -4.466 1.764; H -0.896 -5.074 2.517; H -1.819 -4.464 1.402; O 2.801 -3.073 -1.073; H 1.944 -3.540 -0.911; H 3.270 -3.107 -0.208; O 1.278 3.710 1.665; H 0.963 2.935 2.192; H 1.224 4.485 2.244; O 0.503 2.739 -2.996; H 1.430 2.456 -2.808; H -0.012 1.895 -2.993; O 4.028 -3.370 1.438; H 3.575 -2.778 2.082; H 4.960 -3.109 1.472; O -5.289 -3.299 -3.538; H -5.962 -3.830 -3.088; H -4.558 -3.208 -2.877; O 2.202 -0.206 5.291; H 1.280 0.096 5.299; H 2.724 0.610 5.351"}, {"species": "[Ba(C₃H₂O₄)(OH)(H₂O)₅]⁻", "spin": "singlet", "coordination_number": 7, "shape": "distorted capped trigonal prismatic", "opposite_each_other": ["OH and carboxyl O of C₃H₂O₄"], "bonds_to_the_centre": [{"donor": "carboxyl O of C₃H₂O₄", "B3LYP-D4_lengths_Å": [2.769], "ωB97M-V_bond_orders": [0.05]}, {"donor": "OH", "B3LYP-D4_lengths_Å": [2.544], "ωB97M-V_bond_orders": [0.07]}, {"donor": "H₂O", "B3LYP-D4_lengths_Å": [2.82, 2.832, 2.834, 2.84, 2.865], "ωB97M-V_bond_orders": [0.04, 0.04, 0.04, 0.04, 0.04]}], "ωB97M-V_charges_e": {"Ba": 1.84, "C₃H₂O₄": -1.74, "H₂O, on average": -0.03, "OH": -0.97}, "most_positive_proton": {"on": "O", "ωB97M-V_charge_e": 0.422, "B3LYP-D4_bond_length_Å": 0.97}, "ωB97M-V_levels_eV": {"highest filled": -9.625, "lowest empty": 0.415}, "ωB97M-V_dipole_D": 15.77, "ωB97M-V_SMD_solvation_energy_kJ_per_mol": -419.1, "B3LYP-D4_zero_point_energy_kJ_per_mol": 476.3, "symmetry_number": 0.5, "searched": {"relaxations by the learned potential": 220, "constitutions ranked by DFT": 32, "forms that DFT began to relax": 9}, "other_forms": [{"form": "[Ba(C₃H₂O₄)(OH)(H₂O)₄]⁻", "spin": "singlet", "shape": "capped octahedral", "donors": {"carboxyl O of C₃H₂O₄": 2, "H₂O": 4, "OH": 1}, "free_energy_above_it_with_no_outer_waters_kJ_per_mol": {"ωB97M-V": -2.1, "PBE0-D3(BJ)": -7.7, "r²SCAN-D4": -6.2, "LC-ωPBE-D3(BJ)": -9.0}}, {"form": "[Ba(C₃H₂O₄)(OH)(H₂O)₃]⁻", "spin": "singlet", "shape": "pentagonal bipyramidal", "donors": {"carboxyl O of C₃H₂O₄": 3, "OH": 1, "H₂O": 3}, "free_energy_above_it_with_no_outer_waters_kJ_per_mol": {"ωB97M-V": -2.9, "PBE0-D3(BJ)": -1.0, "r²SCAN-D4": 0.8, "LC-ωPBE-D3(BJ)": -9.0}}], "B3LYP-D4_harmonic_wavenumbers_cm⁻¹": "21 26 37 40 50 51 55 61 65 73 77 86 89 98 102 123 135 137 150 162 172 178 182 189 194 199 205 213 222 239 244 267 281 282 326 409 438 441 472 480 591 651 669 686 726 811 846 938 969 984 1138 1259 1359 1423 1459 1544 1565 1575 1576 1591 1599 1601 3080 3152 3252 3394 3410 3767 3769 3820 3821 3822 3827 3845 3850", "B3LYP-D4_atoms_Å": "Ba 0.000 0.000 0.000; O -1.358 -0.668 4.294; C -0.428 -1.510 4.149; O -0.586 -2.678 3.688; C 1.008 -1.076 4.471; C 1.692 -0.692 3.152; O 1.179 0.259 2.493; O 2.696 -1.356 2.771; H 0.994 -0.195 5.128; H 1.554 -1.896 4.952; O -1.475 2.335 -0.627; O -0.347 -0.990 -2.317; O -0.360 -2.643 0.958; O -2.173 0.226 1.815; O 1.771 2.104 -0.624; O 2.662 -1.058 0.069; H -1.444 2.797 -1.479; H -2.377 2.479 -0.299; H -0.391 -1.521 -3.123; H -1.066 -3.184 0.574; H -0.472 -2.729 1.936; H -3.064 -0.093 1.609; H -1.979 -0.117 2.721; H 2.724 1.968 -0.745; H 1.575 2.928 -1.095; H 2.838 -1.920 -0.335; H 2.795 -1.193 1.046", "forms_compared_with_outer_waters": {"about": "Each is from its own search, and as DFT left it. Their free energies are by ωB97M-V and the learned potential's vibrations, and are unsure by about 10 kJ/mol. ", "forms": [{"form": "[Ba(C₃H₂O₄)(OH)(H₂O)₅]⁻", "spin": "singlet", "shape": "dodecahedral", "donors": {"carboxyl O of C₃H₂O₄": 2, "H₂O": 5, "OH": 1}, "free_energy_kJ_per_mol": 0}, {"form": "[Ba(C₃H₂O₄)(OH)(H₂O)₄]⁻", "spin": "singlet", "shape": "square antiprismatic", "donors": {"carboxyl O of C₃H₂O₄": 3, "H₂O": 4, "OH": 1}, "free_energy_kJ_per_mol": 31}]}, "its_clusters_with_outer_waters": [{"its_form_in_this_cluster": {"form": "[Ba(C₃H₂O₄)(OH)(H₂O)₅]⁻", "spin": "singlet", "shape": "dodecahedral", "donors": {"carboxyl O of C₃H₂O₄": 2, "H₂O": 5, "OH": 1}}, "hydrogen_bonds_given_to_the_outer_waters": 7, "hydrogen_bonds_taken_from_them": 10, "ωB97M-V_charge_on_them_e": -0.39, "B3LYP-D4_bonds_to_the_centre_Å": {"carboxyl O of C₃H₂O₄": [2.818, 2.937], "OH": [2.711], "H₂O": [2.825, 2.833, 2.848, 2.92, 2.924]}, "ωB97M-V_chemical_potential_less_that_with_no_outer_waters_kJ_per_mol": -38.3}], "the_first_cluster's_B3LYP-D4_atoms_Å": "Ba 0.000 0.000 0.000; O -1.115 -1.674 4.490; C -0.273 -1.397 3.586; O -0.516 -1.465 2.352; C 1.125 -0.973 4.048; C 1.993 -0.521 2.884; O 1.693 0.584 2.327; O 2.921 -1.273 2.486; H 1.007 -0.156 4.776; H 1.580 -1.826 4.572; O -2.343 1.065 -1.379; O -0.116 -0.965 -2.530; O -1.713 -2.367 0.091; O -1.592 1.846 1.474; O 1.018 2.367 -1.159; O 2.677 -0.907 -0.195; H -2.130 1.080 -2.348; H -2.596 1.970 -1.142; H -0.436 -1.877 -2.566; H -2.610 -2.024 -0.126; H -1.623 -2.322 1.065; H -2.455 1.412 1.698; H -1.136 2.043 2.328; H 0.366 3.069 -0.928; H 1.039 2.298 -2.146; H 2.775 -1.731 -0.729; H 2.934 -1.117 0.737; O 2.157 -0.825 -3.657; H 2.058 -1.118 -4.574; H 1.214 -0.913 -3.231; O 1.185 1.886 -3.862; H 1.678 1.037 -3.826; H 0.256 1.597 -4.014; O -0.988 3.995 -0.134; H -1.699 4.191 -0.762; H -1.341 3.272 0.440; O -0.496 -1.455 7.134; H -1.260 -1.834 7.594; H -0.717 -1.536 6.172; O -3.977 -0.899 -0.497; H -3.489 -0.166 -0.951; H -4.751 -1.095 -1.045; O -3.939 0.513 1.940; H -4.062 0.004 1.110; H -3.848 -0.177 2.640; O 2.646 -3.028 -1.943; H 1.739 -3.352 -1.744; H 2.530 -2.354 -2.650; O -1.362 0.777 -3.857; H -0.892 -0.029 -3.384; H -1.856 0.418 -4.607; O -3.720 -1.452 3.865; H -4.026 -2.289 3.484; H -2.755 -1.595 4.062; O 0.038 2.258 3.622; H 0.437 3.140 3.595; H 0.702 1.655 3.186; O 0.127 -4.035 -1.181; H -0.324 -4.562 -1.857; H -0.576 -3.476 -0.780; O 3.741 1.601 -0.830; H 2.875 2.052 -0.894; H 3.488 0.671 -0.640"}], "run_times": ["a search by a learned potential (OrbMol-v2, with a cheap continuum), with single points and forces by B3LYP-D4 in C-PCM water in PySCF, 4 runs (33 to 34 atoms): 890 to 1,622 s each on 16 vCPUs (AMD EPYC, Intel Xeon).", "relaxation of the likeliest forms by B3LYP-D4 in C-PCM water, in PySCF, 4 runs (33 to 34 atoms): 1,891 to 3,091 s each on 16 vCPUs (AMD EPYC, Intel Xeon).", "a search by a learned potential (OrbMol-v2, with a cheap continuum), with single points by B3LYP-D4 in C-PCM water in PySCF (3 atoms): 18 s on 8 vCPUs (AMD EPYC).", "relaxation of the likeliest forms by B3LYP-D4 in C-PCM water, in PySCF (3 atoms): 17 s on 4 vCPUs (AMD EPYC).", "vibrations by B3LYP-D4 in C-PCM water, in PySCF (3 atoms): 5 s on 4 vCPUs (AMD EPYC).", "def2-TZVPD single points in PySCF, in four functionals in SMD water, and in ωB97M-V also in C-PCM and a vacuum, 3 runs (3 to 24 atoms): 11 to 1,527 s each on 4 vCPUs (AMD EPYC, Intel Xeon).", "def2-TZVPD single points in PySCF, in four functionals in SMD water, and in ωB97M-V also in C-PCM and a vacuum, 13 runs (27 to 34 atoms): 712 to 1,839 s each on 8 vCPUs (AMD EPYC, Intel Xeon).", "vibrations by B3LYP-D4 in C-PCM water, in PySCF, 10 runs (21 to 31 atoms): 445 to 2,511 s each on 16 vCPUs (AMD EPYC).", "vibrations by B3LYP-D4 in C-PCM water, in PySCF, 2 runs (34 atoms): 866 to 1,125 s each on 32 vCPUs (AMD EPYC).", "a search for forms with more bound waters by a learned potential (OrbMol-v2, with a cheap continuum), with single points by B3LYP-D4 in C-PCM water in PySCF, 3 runs (33 to 34 atoms): 146 to 244 s each on 8 vCPUs (AMD EPYC, Intel Xeon).", "a search of outer waters by a learned potential (OrbMol-v2, with a cheap continuum), 12 runs (60 to 70 atoms): 907 to 2,520 s each on 32 vCPUs (AMD EPYC, Intel Xeon).", "relaxation with outer waters by B3LYP-D4 in C-PCM water, in PySCF, 12 runs (60 to 70 atoms): 838 to 3,063 s each on 32 vCPUs (AMD EPYC, Intel Xeon).", "def2-TZVPD single points in PySCF, in three functionals in SMD water, 7 runs (60 to 69 atoms): 1,465 to 2,641 s each on 32 vCPUs (AMD EPYC, Intel Xeon).", "def2-TZVPD single points in PySCF, in three functionals in SMD water, 3 runs (70 atoms): 1,045 to 1,218 s each on 60 vCPUs (Intel Xeon).", "vibrations with outer waters by B3LYP-D4 in C-PCM water, in PySCF, 32 runs (63 to 70 atoms): 2,273 to 8,033 s each on 32 vCPUs (AMD EPYC, Intel Xeon)."]}